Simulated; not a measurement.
{"formula": "Ca2Ag3", "space_group": "R-3m", "property": "orbital make-up of the electronic states", "method": {"name": "r²SCAN, with Löwdin's projections of the states", "program": "our DFT code", "known_error": "In our tests on 61 crystals, our DFT code and VASP agreed within 0.05 eV on a centre and 1 point on a share nine times in ten, but another choice of orbitals often changes a share by 10 to 60% of itself, and typically moves a centre by 0.1 eV, or by 0.3 for an early metal's d and 0.7 for a metal's p."}, "notes": ["Our DFT code projects the states on free atoms' orbitals, made orthogonal by Löwdin's method, and our own script averages over energy, so counts and shares are approximate.", "A shell's centre is the mean energy of the middle 80% of its filled states, over all its element's atoms, and its marks are the means around their 10% and 90% points. Its count includes its share of the bonds, so a formally empty shell has one too.", "Energies are from the Fermi level, and states are counted down to −12 eV. A shell may have gaps between its marks, so its centre is a mean and needn't be a level. Weight in a distant band can pull a mark far out, and the centre too.", "Densities of states are of both spins, and are converged to about 5%, except beside narrow peaks and in dips. Those at the Fermi level are averaged over about 0.1 eV, so beside a steep edge they take in its tail.", "The empty d shell of Ca is projected on for the shares, and not for the counts.", "The d shell of Ca is wide enough to take in part of the neighbours' states, so its weight at the Fermi level can be too high."], "caution": "Some of these results are doubtful; see the notes after them.", "values": {"filled_shells": {"Ag 4d": {"electrons_per_atom": 9.9, "centre_eV": -5.05, "lower_mark_eV": -5.7, "upper_mark_eV": -4.2}}, "states_at_the_fermi_level_per_eV_per_atom": 0.41, "mean_states_per_eV_per_atom_in_ranges_from_the_fermi_level": {"−1.5 to 0 eV": 0.33, "−0.3 to 0 eV": 0.43, "0 to 0.3 eV": 0.44, "0 to 1.5 eV": 0.72}, "shares_at_the_fermi_level_percent": {"Ca 3d": 41, "Ag 4d": 4, "the rest": 56}, "states_at_the_fermi_level_per_eV_per_atom_of_its_element": {"Ca 3d": 0.41, "Ag 4d": 0.024}}, "structure": {"cell": {"a": 4.704, "c": 19.92}, "sites": [["Ca", "6c", 0, 0, 0.4093], ["Ag", "3a", 0, 0, 0], ["Ag", "6c", 0, 0, 0.1531]], "relaxed_in": "r²SCAN", "starting_structure": "a calculated one from the Alexandria database"}, "ground_state": {"method": "r²SCAN", "program": "our DFT code", "energy_above_hull_meV_per_atom": 78, "magnetic_order": "none"}, "notes_on_the_results": {"notes": ["Within 1.5 eV of the Fermi level the density of states, per eV and atom and averaged over about 0.1 eV, is highest (1.00) at +1.20 eV. Within 1.5 eV of the Fermi level it is lowest (0.21) at −1.20 eV.", "The rest of the states lies in shells that aren't named, such as most elements' outer s, or in no orbital, as between the atoms. At the Fermi level it is so large that the named shells are a poor description. Most metals' empty p shells aren't projected on, so their neighbours' counts and shares take in part of that weight.", "The remaining notes are on the crystal's structure and ground state.", "Another structure of this formula, one from Alexandria in space group Cmce, lies 46 meV per atom below the crystal."]}, "run_times": {"this_property": ["Our DFT code, r²SCAN single point with density of states, 2 runs (5 atoms, 9×9×9 k-mesh, 17×17×17 k-mesh for the density of states): 22 to 25 s each on 16 vCPUs (Intel Xeon).", "Of these, the runs added for the analysis of the shells (methods run: r²SCAN) used 6.7 vCPU-minutes.", "Of these, the runs added for the analysis of the Fermi level (methods run: r²SCAN) used 5.9 vCPU-minutes.", "A calculation may also rest on runs that weren't added for it."]}}